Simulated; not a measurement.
{"step": "Al(CH2CHCH2)(CH3)* → Al(CH2CHCH2)* + CH3*", "face": "IrAl(110)", "about": "Part of a network of reactions for the thermal atomic layer deposition of IrAl on itself. The slab was cut from the crystal at rev-vdW-DF2's lattice (a = 3.006 Å), and is 6.5 Å thick, with its lowest 50% of atoms held and Al and Ir outermost. In rev-vdW-DF2 it had the lowest surface energy, by only 1 to 3%, of 8 endings of 5 low-index faces that aren't polar, each in its smallest cell, at chemical potentials midway between those of the film's equilibria with its two neighbouring solids. In rev-vdW-DF2's tests of this slab with Cl, CO and an adatom, a finer k-mesh than the energies' moved an energy of adsorption by up to 0.04 eV (2.2%), a wider cell (where the site was the same) by 0.02 eV (1.0%), and more held layers by 0.08 eV (4.1%), where the percentages are of those energies' mean size.", "method": "Plane-wave PAW DFT in our DFT code. rev-vdW-DF2 made the structures and vibrations, from starts that learned potentials proposed, and r²SCAN+rVV10, optB88-vdW and RPBE are single points on those structures. optB88-vdW is close kin to rev-vdW-DF2, so their agreement shows little, and RPBE has no dispersion, so it binds large fragments too weakly. A star marks what is adsorbed. Each fragment is alone in its cell on a clean face, where a film that grows is crowded and rough. Energies are electronic, with no zero-point energy unless they say so. The slab is Al32Ir32, with its lowest 32 atoms held, in a cell of 1.02 nm² by 25 Å, with a dipole correction. Its k-mesh is 2×2 shifted for structures and 3×3 for energies, which are extrapolated from a Gaussian smearing of 0.2 eV. Each energy had a search for lower electronic states. rev-vdW-DF2's also tested for a magnet, and the other methods have spin only where it found one. Wavenumbers are with the slab held still, so by the reduced mass the stretch of a bond to one of its atoms is too low, by up to about half where that atom is much the lighter. Reactants and products are each at their lowest found, and apart, from runs that aren't among those timed here. Atoms count as bonded within 1.22 times the sum of their covalent radii plus 0.1 Å, and hollows of different stacking aren't told apart.", "search": "The learned potential PET-MAD began 18 scans and 40 guesses with the bonds half made, and refined the lowest, which it also tried at 24 other places. Another learned potential climbed from 32 copies of the lowest tops. DFT tried 3 of the lowest paths, and a lower one may exist. Moves between sites and conformers are taken to be faster than the step. One calculator jumped between all these structures, which is the likely cause of any warning on its trajectory's energy.", "known_errors": ["Against 15 barriers of small molecules on Ru, Rh, Ir and NiAl, derived from measurements (three are those of functionals that match molecular beams, one of them RPBE), the mean absolute error was 0.41 eV (46% of the mean size) in rev-vdW-DF2, 0.50 (55%) in r²SCAN+rVV10, 0.35 (39%) in optB88-vdW and 0.16 (18%) in RPBE. On average rev-vdW-DF2 put the 7 from the gas 0.56 eV (77%) too low, the 5 splittings on the surface 0.29 eV (31%) too low and the 3 recombinations 0.28 eV (22%) too high. In rev-vdW-DF2, 29 differences between them of over 0.2 eV (0.87 on average) were 58% off, and 86% had the right sign. So rev-vdW-DF2 missed our pass mark (0.2 eV and 25%, with differences under 50% off and 85% right in sign). RPBE met it. Trends between faces are barely tested. No measured case had a halogen, a precursor or a large ligand, or was on Mo or a silicide.", "In all 26 whole reactions that were checked against tabulated enthalpies (of metal halides, carbonyls and RuO₄), all four methods put the way from the gaseous precursor to the film too far uphill, by a mean 1.6 to 1.9 eV a molecule (47% to 57% of the mean size). Their spread doesn't show this error, and how it's shared among the steps is unknown.", "A random 162 steps were searched again on PET-MAD alone, about three times as hard and from another seed. In rev-vdW-DF2 its top was over 0.1 eV lower (about 14% of a typical barrier) in 24, and that much higher in 11. Only 10 of the lower ones were converged saddles that lead to the products, and those were at most 0.5 eV lower.", "As a test of the program alone, VASP made r²SCAN+rVV10 single points on the same structures for 1099 steps of smaller fragments without spin. Its barriers differed from our DFT code's by a mean 0.004 eV (0.6% of their mean size), and by at most 0.03."], "outcome": "The top is a saddle that was converged on DFT's forces, with a negative curvature along its mode. DFT relaxations from its two sides gave the structures before and after it. Those could stop at 0.05 eV/Å, so either may be a shelf and no true minimum.", "top_above_the_reactants_eV": {"rev-vdW-DF2": 0.93, "r²SCAN+rVV10": 1.06, "optB88-vdW": 0.93, "RPBE": 1.08, "range": "0.15 eV, 15% of their mean size (0.13 eV without RPBE)"}, "reaction_energy_eV": {"rev-vdW-DF2": 0.45, "r²SCAN+rVV10": 0.52, "optB88-vdW": 0.47, "RPBE": 0.56, "range": "0.11 eV, 22% of their mean size (0.07 eV without RPBE)", "signs": "agree"}, "rates": {"about": "By transition-state theory, at kT/h over the highest in free energy of the top and the two sides, with no tunnelling, diffusion or count of equivalent paths. Where two fragments meet, a constant is per site, and is to be multiplied by both coverages. The adsorbate's atoms vibrate harmonically on a rigid slab, with imaginary modes and those under 50 cm⁻¹ raised to that, which understates the entropy of what is loosely bound.", "°C": [200, 300, 400], "forward": {"rev-vdW-DF2_zero_point_change_to_the_top_eV": 0.01, "rev-vdW-DF2_prefactor_over_the_top_at_300_°C_per_s": "3.4e+12", "log10_rate_constant_per_s": {"rev-vdW-DF2": [2.5, 4.3, 5.5], "r²SCAN+rVV10": [1.1, 3.1, 4.5], "optB88-vdW": [2.5, 4.2, 5.5], "RPBE": [0.9, 2.9, 4.4], "range": [1.6, 1.4, 1.1], "range_without_RPBE": [1.4, 1.2, 1.0]}}, "backward": {"rev-vdW-DF2_zero_point_change_to_the_top_eV": -0.01, "rev-vdW-DF2_prefactor_over_the_top_at_300_°C_per_s": "2.5e+12", "log10_rate_constant_per_s": {"rev-vdW-DF2": [7.4, 8.2, 8.9], "r²SCAN+rVV10": [6.7, 7.7, 8.4], "optB88-vdW": [7.6, 8.4, 9.0], "RPBE": [6.9, 7.9, 8.6], "range": [0.9, 0.7, 0.6], "range_without_RPBE": [0.9, 0.7, 0.6]}}}, "in_rev-vdW-DF2": {"apart": {"Al(CH2CHCH2)(CH3)*": "Al to 2 Al and 2 Ir; C to 1 Ir (×2); C to 1 Al", "Al(CH2CHCH2)*": "Al to 1 Al and 2 Ir; C to 1 Ir (×2)", "CH3*": "C to 1 Ir"}, "along_the_path": {"before": {"eV_against_the_top_on_the_structures_mesh": -0.36, "parting_Al1–C10_Å": 2.25, "bonded": "Al to 1 Al and 2 Ir; C to 1 Ir (×3)"}, "top": {"eV_against_the_top_on_the_structures_mesh": 0.0, "parting_Al1–C10_Å": 3.49, "bonded": "Al to 2 Al and 1 Ir; C to 1 Ir (×3)"}, "after": {"eV_against_the_top_on_the_structures_mesh": -0.4, "parting_Al1–C10_Å": 4.58, "bonded": "Al to 2 Al and 2 Ir; C to 1 Ir (×2)"}}, "at_the_top": {"bonds_to_the_slab_Å": {"Al1–Ir(s)": [2.31], "Al1–Al(s)": [2.88, 3.02], "C5–Ir(s)": [2.3], "C7–Ir(s)": [2.2], "C10–Ir(s)": [2.18]}, "own_bonds_Å": {"Al1–C2": 1.99, "C2–C5": 1.51, "C5–C7": 1.43}, "bader_charge_e": 0.61, "bader_charges_e": {"Al1": 1.68, "C2": -0.66, "C5": -0.1, "C7": -0.15, "C10": -0.17}, "work_function_eV": {"clean": 5.22, "with_it": 4.14}, "d_band_centre_of_the_bonded_atoms_when_clean_eV": -1.69, "largest_move_of_a_slab_atom_Å": 0.26, "wavenumbers_cm-1": "37 62 107 112 126 139 156 221 288 346 379 444 446 607 649 747 754 792 870 924 978 1004 1052 1144 1176 1194 1342 1372 1404 1426 1434 2914 2916 2968 2968 2982 2998 3001 3047", "structure_Å": "Al1 0.00 0.00 1.96; C2 -1.53 0.73 2.99; H3 -2.26 -0.10 3.10; H4 -1.27 1.08 4.01; C5 -2.12 1.88 2.20; H6 -1.53 2.80 2.27; C7 -3.53 2.09 2.06; H8 -4.19 1.29 2.43; H9 -3.92 3.09 2.28; C10 -1.28 -3.24 2.09; H11 -1.62 -4.23 2.43; H12 -1.98 -2.50 2.49; H13 -0.29 -3.05 2.52; Al(s) -2.05 -0.70 -0.15; Al(s) -0.22 1.90 -0.19; Ir(s) 0.60 -0.65 -0.18; Ir(s) -2.81 1.79 0.01; Ir(s) -1.16 -3.16 -0.09"}}, "doubts": ["Some of these results are doubtful; see the notes after them."], "notes_on_the_results": {"doubts": ["On a rigid slab the saddle has no imaginary mode, so its lowest one is left out of the rates."]}, "run_times": ["a search for a fragment's poses with the learned potential PET-MAD (77 atoms): 980 s on 16 vCPUs (Intel Xeon).", "a search for a step's saddles with the learned potential PET-MAD (77 atoms): 893 s on 16 vCPUs (AMD EPYC).", "rev-vdW-DF2 search for a saddle and its ends in our DFT code, with the learned potential PET-MAD choosing the steps (77 atoms): 543 s on 16 vCPUs (AMD EPYC).", "rev-vdW-DF2 relaxation of a slab in our DFT code (64 atoms): 18 s on 16 vCPUs (AMD EPYC).", "rev-vdW-DF2 single point on a slab in our DFT code, with a search for lower electronic states, 3 runs (64 to 77 atoms): 13 to 180 s each on 16 vCPUs (AMD EPYC).", "r²SCAN+rVV10 single point on a slab in our DFT code, with a search for lower electronic states, 2 runs (64 to 77 atoms): 79 to 161 s each on 16 vCPUs (AMD EPYC, Intel Xeon).", "optB88-vdW single point on a slab in our DFT code, with a search for lower electronic states, 2 runs (64 to 77 atoms): 30 to 52 s each on 16 vCPUs (AMD EPYC).", "RPBE single point on a slab in our DFT code, with a search for lower electronic states, 2 runs (64 to 77 atoms): 19 to 49 s each on 16 vCPUs (AMD EPYC, Intel Xeon).", "searches for saddles and their ends with a learned potential, and not DFT (77 atoms): 8 s on one shared H100.", "rev-vdW-DF2 force constants of an adsorbate by finite differences in our DFT code, 3 runs (77 atoms): 210 to 353 s each on 16 vCPUs (AMD EPYC, Intel Xeon)."]}